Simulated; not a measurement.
{"material": "amorphous Zr₀.₇Ta₀.₃O₂.₁₅ on GaN", "family": "amorphous insulators on GaN and silicon carbide", "design": {"channel": "GaN", "host": "Zr", "guest": "Ta", "share": 0.3, "nitrogen": 0}, "what": "one cell of amorphous Zr₀.₇Ta₀.₃O₂.₁₅", "formula": "Ta10Zr23O71", "method": "Quenched from the melt with the learned potential PET-MAD, which also gave the vibrations, and relaxed with its cell in r²SCAN (our DFT code). The gap with vibrations is from one snapshot, so its difference from the gap at rest is noisy. A gap is at Γ. It passes over one filled level for every 20 anions, and up to as many empty ones that are spread over fewer than ten atoms. The optical permittivity is from r²SCAN in VASP.", "check_against_measurements": {"summary": "Barriers for holes were compared with 18 photoemission values from three groups, mostly of simple oxides on GaN. A change of insulator within one group's values was 0.63 eV off, against 1.03 eV for predicting no change, but among the metal oxides alone it was hardly better than predicting no change. Barriers for electrons failed the same check (1.6 eV off, no better than no change), and oxynitrides, the interface's own dipole and the other properties are unchecked.", "properties": {"barrier for holes": {"bar": "missed, with an error in a change of 0.63 eV, where 0.5 was allowed and predicting no change gives 1.03", "least_change_taken_as_resolved": "0.65 eV"}}, "failed": {"barrier for electrons": "an error in a change of 1.63 eV, against a bar of 0.50 and 1.60 for predicting no change"}}, "known_limit": "Against 12 measured cases on GaN and SiC, ten of this method's conduction edges were within about 0.8 eV, as often high as low. MgO's was about 3 eV too low, and that of an oxide of Al and Ti 1.5 eV too high. So a change in the barrier for electrons between insulators was no better than predicting none.", "caveats": ["By our own rule, a cell is partly crystallised if its cations' strongest Bragg peak is over half a perfect crystal's. Glassy ones have 0.15 to 0.4 of it, and some lie between.", "The hybrid's gaps of these glasses can miss those of real films by about 2 eV either way. Silica's is 9.9 eV against a measured 8.9 (Afanas'ev and Stesmans, 2000), and MgO's barriers on GaN are 2.3 eV for holes and 0.1 for electrons, against a measured 1.2 and 2.8 (Supardan and colleagues, 2019)."], "quench_ps": 13.8, "partly_crystallised": false, "density_g_cm3": 5.912, "optical_permittivity_zz": 4.327, "gap_ev": {"r2scan": 4.193, "hse06": 5.28, "dielectric_dependent_pbe0": 5.869, "dielectric_dependent_pbe0_with_vibrations": 5.53}, "cations": {"Ta": {"anions_around": 5.6, "median_bond_angstrom": 1.946}, "Zr": {"anions_around": 6.087, "median_bond_angstrom": 2.108}}, "largest_force_left_ev_angstrom": 0.044, "structure_from_learned_potential": {"lattice_angstrom": [[11.229, 0.0, 0.0], [0.0, 11.229, 0.0], [0.0, 0.0, 11.229]], "sites_fractional": [["O", 0.4773, 0.8761, 0.971], ["Ta", 0.9984, 0.4692, 0.0924], ["Zr", 0.2124, 0.0951, 0.357], ["Zr", 0.6254, 0.4854, 0.4691], ["O", 0.3683, 0.6476, 0.0061], ["O", 0.2293, 0.3579, 0.8363], ["O", 0.2045, 0.288, 0.3913], ["Zr", 0.1252, 0.3546, 0.5336], ["Ta", 0.8333, 0.4162, 0.6851], ["Zr", 0.2835, 0.6551, 0.1756], ["O", 0.6314, 0.1786, 0.8507], ["O", 0.4442, 0.769, 0.689], ["Zr", 0.7177, 0.0958, 0.6931], ["Zr", 0.3171, 0.1233, 0.6683], ["O", 0.9722, 0.5439, 0.2433], ["O", 0.8663, 0.0962, 0.0907], ["O", 0.1608, 0.7306, 0.0602], ["O", 0.4546, 0.308, 0.2853], ["Zr", 0.2616, 0.8294, 0.663], ["O", 0.6187, 0.8785, 0.2152], ["Zr", 0.0207, 0.1967, 0.1202], ["Ta", 0.3952, 0.4333, 0.692], ["O", 0.1538, 0.7572, 0.2845], ["O", 0.1096, 0.3485, 0.1722], ["O", 0.8078, 0.7939, 0.0252], ["O", 0.3772, 0.0948, 0.8472], ["O", 0.0227, 0.9096, 0.8784], ["O", 0.0799, 0.9782, 0.4305], ["O", 0.9904, 0.3448, 0.9569], ["Zr", 0.4492, 0.7246, 0.87], ["O", 0.5246, 0.5054, 0.6212], ["O", 0.1683, 0.983, 0.6835], ["Zr", 0.5692, 0.4349, 0.1903], ["O", 0.6222, 0.6841, 0.8904], ["O", 0.5906, 0.3141, 0.486], ["O", 0.1237, 0.1586, 0.9644], ["O", 0.9679, 0.2756, 0.4419], ["Zr", 0.3016, 0.1485, 0.0097], ["O", 0.7035, 0.8318, 0.614], ["O", 0.9647, 0.7374, 0.4113], ["O", 0.417, 0.7596, 0.2232], ["O", 0.5463, 0.0736, 0.2749], ["Zr", 0.8873, 0.4127, 0.3441], ["O", 0.8988, 0.3363, 0.1726], ["O", 0.318, 0.969, 0.303], ["O", 0.2707, 0.9625, 0.0581], ["Ta", 0.1134, 0.6433, 0.4097], ["O", 0.4735, 0.3859, 0.8662], ["O", 0.6814, 0.0033, 0.0164], ["Ta", 0.0755, 0.2769, 0.8283], ["O", 0.2223, 0.5406, 0.3128], ["O", 0.5188, 0.5536, 0.3398], ["Zr", 0.4412, 0.9418, 0.1825], ["O", 0.4651, 0.0887, 0.0635], ["O", 0.0254, 0.9165, 0.1053], ["O", 0.77, 0.2603, 0.6588], ["O", 0.2667, 0.4524, 0.5868], ["O", 0.1655, 0.2245, 0.654], ["O", 0.2538, 0.8116, 0.842], ["Zr", 0.2839, 0.3565, 0.235], ["O", 0.75, 0.4073, 0.8342], ["O", 0.0301, 0.106, 0.2726], ["O", 0.8737, 0.5558, 0.0091], ["O", 0.1545, 0.5169, 0.0378], ["O", 0.5178, 0.8294, 0.447], ["Zr", 0.868, 0.9523, 0.9775], ["Zr", 0.7143, 0.039, 0.2083], ["Zr", 0.5876, 0.7245, 0.3132], ["Zr", 0.015, 0.8839, 0.2914], ["O", 0.8232, 0.5888, 0.6815], ["O", 0.1962, 0.7111, 0.5365], ["Ta", 0.5438, 0.0257, 0.92], ["O", 0.2406, 0.1664, 0.1913], ["O", 0.3488, 0.1387, 0.4797], ["Ta", 0.1548, 0.8693, 0.984], ["O", 0.7574, 0.1646, 0.3351], ["Ta", 0.6217, 0.3392, 0.9254], ["O", 0.377, 0.9584, 0.612], ["O", 0.4202, 0.2678, 0.6703], ["O", 0.0307, 0.5028, 0.4681], ["Ta", 0.5448, 0.8871, 0.5975], ["O", 0.708, 0.6609, 0.4379], ["O", 0.9847, 0.1509, 0.7781], ["Zr", 0.8356, 0.7219, 0.5664], ["O", 0.3296, 0.3159, 0.0521], ["O", 0.5789, 0.9688, 0.7639], ["O", 0.9986, 0.3876, 0.7034], ["O", 0.3854, 0.4946, 0.1526], ["O", 0.9656, 0.8122, 0.6454], ["O", 0.6138, 0.2832, 0.0823], ["Zr", 0.9013, 0.1083, 0.4152], ["O", 0.6673, 0.6406, 0.1696], ["O", 0.8642, 0.0475, 0.5799], ["O", 0.8012, 0.4409, 0.5145], ["Zr", 0.3149, 0.4735, 0.9602], ["Zr", 0.5146, 0.1791, 0.4172], ["Ta", 0.7286, 0.6448, 0.0155], ["O", 0.8465, 0.9499, 0.3084], ["O", 0.5963, 0.0553, 0.5528], ["O", 0.3555, 0.5652, 0.7996], ["O", 0.7121, 0.4297, 0.3009], ["O", 0.6259, 0.4902, 0.0199], ["O", 0.8198, 0.9919, 0.8059], ["Zr", 0.9854, 0.9761, 0.7049]]}, "structure_after_r2scan": {"lattice_angstrom": [[10.991, -0.105, -0.009], [-0.105, 11.559, 0.044], [-0.009, 0.044, 11.153]], "sites_fractional": [["O", 0.4733, 0.872, 0.9527], ["Ta", 0.001, 0.4694, 0.0923], ["Zr", 0.2102, 0.0977, 0.3578], ["Zr", 0.6208, 0.4885, 0.4697], ["O", 0.3712, 0.6437, 0.0062], ["O", 0.2346, 0.3598, 0.832], ["O", 0.2055, 0.2873, 0.3944], ["Zr", 0.1228, 0.3498, 0.5356], ["Ta", 0.8364, 0.4213, 0.6872], ["Zr", 0.28, 0.6492, 0.1724], ["O", 0.6348, 0.1798, 0.8558], ["O", 0.4416, 0.7751, 0.6842], ["Zr", 0.7206, 0.1062, 0.6942], ["Zr", 0.3204, 0.1218, 0.6657], ["O", 0.9809, 0.5403, 0.2446], ["O", 0.8634, 0.0921, 0.0915], ["O", 0.1596, 0.729, 0.0571], ["O", 0.4641, 0.3109, 0.2853], ["Zr", 0.2574, 0.8334, 0.6605], ["O", 0.6114, 0.8782, 0.2126], ["Zr", 0.0046, 0.2068, 0.1147], ["Ta", 0.3931, 0.4259, 0.6953], ["O", 0.1481, 0.7471, 0.2824], ["O", 0.1161, 0.3462, 0.1667], ["O", 0.8092, 0.7889, 0.0089], ["O", 0.3762, 0.0954, 0.8496], ["O", 0.0247, 0.9184, 0.879], ["O", 0.0636, 0.9824, 0.4221], ["O", 0.988, 0.3434, 0.9576], ["Zr", 0.4471, 0.7178, 0.8625], ["O", 0.5263, 0.5002, 0.6261], ["O", 0.1692, 0.9873, 0.6785], ["Zr", 0.5707, 0.4355, 0.1898], ["O", 0.6202, 0.6757, 0.8855], ["O", 0.5945, 0.3193, 0.4876], ["O", 0.1259, 0.1662, 0.9711], ["O", 0.9583, 0.2775, 0.4446], ["Zr", 0.3076, 0.1502, 0.017], ["O", 0.7021, 0.8297, 0.6167], ["O", 0.961, 0.7299, 0.4147], ["O", 0.41, 0.7586, 0.2247], ["O", 0.5311, 0.0642, 0.2799], ["Zr", 0.889, 0.4163, 0.3503], ["O", 0.8955, 0.3425, 0.1739], ["O", 0.2922, 0.9563, 0.3101], ["O", 0.2678, 0.9626, 0.0605], ["Ta", 0.1162, 0.637, 0.4109], ["O", 0.4779, 0.3842, 0.867], ["O", 0.6805, 0.9955, 0.0129], ["Ta", 0.078, 0.2754, 0.8305], ["O", 0.227, 0.5407, 0.3176], ["O", 0.517, 0.5566, 0.3373], ["Zr", 0.424, 0.9387, 0.1948], ["O", 0.4678, 0.0768, 0.0656], ["O", 0.0209, 0.9069, 0.1101], ["O", 0.7729, 0.2683, 0.661], ["O", 0.2672, 0.4489, 0.5853], ["O", 0.1675, 0.2225, 0.6547], ["O", 0.248, 0.8107, 0.8395], ["Zr", 0.2875, 0.3525, 0.2379], ["O", 0.7559, 0.4086, 0.8381], ["O", 0.0335, 0.1325, 0.2727], ["O", 0.881, 0.5586, 0.0097], ["O", 0.1586, 0.518, 0.0373], ["O", 0.5205, 0.8375, 0.4403], ["Zr", 0.8654, 0.9499, 0.9774], ["Zr", 0.7019, 0.0335, 0.2056], ["Zr", 0.5851, 0.7245, 0.312], ["Zr", 0.009, 0.8704, 0.2963], ["O", 0.8334, 0.5907, 0.6895], ["O", 0.197, 0.7105, 0.5365], ["Ta", 0.5392, 0.0185, 0.9164], ["O", 0.2665, 0.1654, 0.2012], ["O", 0.3554, 0.1384, 0.4765], ["Ta", 0.1534, 0.8672, 0.9853], ["O", 0.7411, 0.1566, 0.3373], ["Ta", 0.6262, 0.3343, 0.9273], ["O", 0.3779, 0.9608, 0.6103], ["O", 0.4229, 0.2668, 0.6708], ["O", 0.0321, 0.4982, 0.4706], ["Ta", 0.547, 0.8935, 0.5923], ["O", 0.703, 0.6636, 0.4425], ["O", 0.9857, 0.1523, 0.7803], ["Zr", 0.8348, 0.7202, 0.5723], ["O", 0.3379, 0.3143, 0.0508], ["O", 0.5814, 0.9793, 0.7566], ["O", 0.0031, 0.3859, 0.7057], ["O", 0.3854, 0.4919, 0.1524], ["O", 0.9661, 0.8208, 0.6441], ["O", 0.6166, 0.2845, 0.0862], ["Zr", 0.8989, 0.1087, 0.4071], ["O", 0.6702, 0.6497, 0.1662], ["O", 0.8667, 0.0575, 0.5779], ["O", 0.8007, 0.4517, 0.5177], ["Zr", 0.3221, 0.4712, 0.962], ["Zr", 0.5282, 0.1822, 0.4157], ["Ta", 0.7304, 0.6416, 0.0113], ["O", 0.8438, 0.954, 0.3019], ["O", 0.6025, 0.0589, 0.5493], ["O", 0.359, 0.56, 0.8001], ["O", 0.7136, 0.437, 0.303], ["O", 0.6329, 0.4867, 0.022], ["O", 0.8197, 0.996, 0.8045], ["Zr", 0.9839, 0.9806, 0.7023]]}, "run_times": ["r²SCAN and HSE06 on the channel's crystal in our DFT code (4 atoms): 11 s on 16 vCPUs (Intel Xeon).", "melt, quench and vibrations of the glass with PET-MAD, 6 runs (104 atoms): 2,234 to 3,612 s each on 4 vCPUs (AMD EPYC).", "r²SCAN relaxation of the glass in our DFT code, 6 runs (104 atoms): 154 to 640 s each on 16 vCPUs (AMD EPYC, Intel Xeon).", "levels of the glass in our DFT code, once with HSE06 and twice with dielectric-dependent PBE0, 6 runs (104 atoms): 223 to 588 s each on 16 vCPUs (AMD EPYC, Intel Xeon).", "melt and quench of the insulator on the channel with PET-MAD, 10 runs (281 atoms): 701 to 3,771 s each on 16 vCPUs (AMD EPYC, Intel Xeon).", "r²SCAN relaxation of the stack in our DFT code, 10 runs (371 atoms): 381 to 808 s each on 16 vCPUs (Intel Xeon)."]}